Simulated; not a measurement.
{"formula": "SrZnOTe", "space_group": "P6_3mc", "property": "lattice thermal conductivity", "of": {"temperature_K": 600}, "method": {"name": "the phonons' Boltzmann equation with three-phonon, four-phonon and isotope scattering, and wave-like tunnelling between branches, on forces from r²SCAN", "program": "The DFT code, phono3py 4.13 and FourPhonon 1.3, with our own scripts for the force constants", "known_error": "In our tests near 300 K, some in PBEsol, crystals that were too anharmonic for this method or had imaginary modes came out at 0.3 to 4 times the measured value."}, "notes": ["The crystal is taken as perfectly ordered, and any mixing of its elements on one kind of site, as in a solid solution, would usually lower the conductivity, and greatly if their masses differ widely.", "Wavevectors q are in the reciprocal axes of the conventional cell.", "The values leave out spin–orbit coupling.", "The remaining notes are on the crystal's structure and ground state.", "The gap of an oxide of Zn, Cd, In or tetravalent Sn in r²SCAN is often half the real one.", "With spin–orbit coupling a gap in r²SCAN is usually too narrow, so it needn't be nearer the real one than the gap without."], "caution": "Some of these results are doubtful; see the notes after them.", "values": {"conductivity_W_per_m_K": null}, "structure": {"cell": {"a": 4.185, "c": 12.374}, "sites": [["Sr", "2b", "1/3", "2/3", 0], ["Zn", "2a", 0, 0, 0.1993], ["O", "2a", 0, 0, 0.0463], ["Te", "2b", "1/3", "2/3", 0.2878]], "relaxed_in": "r²SCAN", "starting_structure": "a calculated one, made by putting other elements into a structure from the Materials Project or the Crystallography Open Database and relaxing it with the learned potential PET-OMat"}, "ground_state": {"method": "r²SCAN", "program": "dft", "energy_above_hull_meV_per_atom": 12, "magnetic_order": "none"}, "notes_on_the_results": {"notes": ["The conductivity isn't settled, since in displacements as large as thermal motion's at 600 K the cubic forces are 32.3% of the harmonic ones, and we trust force constants of the lattice at rest only up to 30%. Its phonons' widths are on average 3.9% of their frequencies. The fitted force constants give no imaginary phonon.", "The solution itself came to 2.18 W/(m K), as a mean over directions. That and the figures below may be far off, and count as no values. In our tests, crystals that were too anharmonic mostly came out at 0.4 to 0.9 times their measured conductivities, but CuI at 4 times. The force constants were fitted to the forces in 108 randomly displaced supercells, with Born charges found by perturbation theory with r²SCAN.", "By direction, the solution came to 2.71 W/(m K) in the plane of a and b, and 1.12 along c.", "The heat capacity is 1.72 MJ/(m³ K). In displacements as large as classical thermal motion's, the cubic forces are 32% of the harmonic ones. The strongest bonds set that figure, which says little of a loosely held atom. Over all the modes, most of which carry little heat, the phonons' widths are on average 3.9% of their frequencies, and would be 2.4% without four-phonon scattering. Four-phonon collisions make 19% of the scattering of those that carry the heat.", "Half of the heat is carried by phonons below 50 cm⁻¹, and nine tenths below 122, in a spectrum that reaches 583 and whose widest gap runs from 358 to 507. Half is carried by free paths of over 11 nm, in modes that hold 2.6% of the heat capacity. Half is carried by phonons that are faster than 1.9 km/s, and half by those that live longer than 5.5 ps. These medians follow whichever modes still carry the heat, so more scattering can raise them. Those figures are of the mean over directions. In the worst one, half of the heat is carried by modes that hold 0.57% of the heat capacity, and the carriers' velocities have a median component that way of 1.6 km/s, and their lifetimes a median of 7.7 ps. In the best, those are 1.9%, 1.5 km/s and 5.2 ps.", "By frequency, in steps of 20 cm⁻¹ from zero, the shares of the heat are 11, 26, 23, 16, 6, 7, 6 and 1%, with 4% above 160. By branch, counted from the lowest at each wavevector, the first 6 carry 18, 22, 20, 7, 7 and 4%, and the other 18 together 22%.", "These are the 8 modes with the largest shares of the heat on this mesh of 1,445 wavevectors, each with its number of equivalent wavevectors, its frequency, speed and lifetime, and their joint share: branch 3 at q = (1/17, 0, 0), ×6, 24 cm⁻¹, 4.3 km/s, 50 ps, 7.2%; branch 2 at q = (1/17, 0, 0), ×6, 12 cm⁻¹, 2.2 km/s, 130 ps, 4.9%; branch 3 at q = (1/17, 0, 1/5), ×12, 30 cm⁻¹, 3.9 km/s, 13 ps, 2.7%; branch 2 at q = (1/17, 0, 1/5), ×12, 18 cm⁻¹, 2.3 km/s, 32 ps, 2.4%; branch 1 at q = (1/17, 0, 1/5), ×12, 17 cm⁻¹, 2.1 km/s, 26 ps, 1.6%; branch 3 at q = (1/17, 1/17, 0), ×6, 40 cm⁻¹, 3.9 km/s, 17 ps, 1.6%; branch 1 at q = (1/17, 0, 0), ×6, 12 cm⁻¹, 2.2 km/s, 32 ps, 1.2%; branch 3 at q = (2/17, 0, 0), ×6, 46 cm⁻¹, 3.9 km/s, 12 ps, 1.1%. The modes nearest Γ also stand for the longer waves that the mesh misses, so their shares, and those of the lowest frequencies, depend on the mesh. The four-phonon rates are sampled at random, so the lifetime and share of a mode that is scattered mostly that way can be far off.", "It would be 32% higher without four-phonon scattering, 1% higher with one isotope of each element, and 4% lower by relaxation times, which treat every collision as resisting the flow. Tunnelling between modes gives 5% of it, or 0.11 W/(m K), which is left out of the shares of the heat above. Our own correction for the longest sound waves, which phono3py's mesh samples poorly, gives 9% of the conductivity. In grains of 100 nm, whose walls scatter every phonon, it is 1.72 W/(m K), or 79% as much. Of the heat in those grains, tunnelling aside, half is carried below 59 cm⁻¹ and nine tenths below 128, and the lowest three branches carry 52%. With the bulk crystal's tunnelling, the conductivity within such a grain is 2.13 W/(m K) along a, 2.13 along b and 0.89 along c. Tunnelling isn't calculated again for the mean values without four-phonon scattering, with one isotope of each element and in grains, but is held at 0.11 W/(m K).", "By the fitted force constants, the lowest optical mode at Γ is 43 cm⁻¹, moving the atoms mostly perpendicular to c, with 49% of its kinetic energy on Te, 27% on Zn and 20% on Sr; and the lowest mode of the waves that double the cell, at A, is 28 cm⁻¹, moving the atoms mostly perpendicular to c, with 44% of its kinetic energy on Te, 28% on Sr and 23% on Zn. Under 40 cm⁻¹ the fit can be off by tens of cm⁻¹, and can hide a weak instability.", "A separate calculation of its harmonic spectrum, by frozen waves, found no imaginary mode at its own wavevectors."]}, "run_times": {"this_property": ["Drawing of randomly displaced supercells: 1 s on 4 vCPUs (AMD EPYC).", "r²SCAN single point, 110 runs: from 11 s (24 atoms, 4 k-points) to 32 s (40 atoms, 4 k-points) on 4 vCPUs (AMD EPYC), summing to 35 min.", "r²SCAN single point, 2 runs (40 atoms, 8 k-points): 14 to 20 s each on 16 vCPUs (AMD EPYC).", "r²SCAN DFPT permittivity and Born charges with their ground state (8 atoms, 147 k-points, 484-point k-mesh for the density and further k-points of its own for the field's response): 43 s on 16 vCPUs (AMD EPYC).", "phono3py and FourPhonon, phonon Boltzmann transport with three-phonon scattering and randomly sampled four-phonon processes, after a fit of force constants to given forces (8 atoms, 1,445 three-phonon q-points): 3.4 min on 16 vCPUs (AMD EPYC).", "Together these used 3.6 vCPU-hours."]}}